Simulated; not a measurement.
{"material": "amorphous SiO₂/largely crystalline HfO₂ with an oxide layer of 75% Lu and 25% W", "family": "dipole layers between amorphous silica and largely crystalline hafnia", "design": {"dopant": "W", "codopant": "Lu", "share": 75}, "added_cations_1e14_per_cm2": {"Lu": 5.44, "W": 1.81}, "method": "Learned potentials made this structure. NEP89 quenched the two films, and PET-MAD relaxed them, and then, with every mass set to 25 u, melted the middle of the stack at 5000 K, held it at 3200 K for 4.5 ps, cooled it to 1400 K in 9 ps and then to 100 K, and relaxed it. r²SCAN at 500 eV (PAW, Γ point, dipole correction) then relaxed it for up to 12 steps, towards 0.12 eV/Å. Atoms tagged 0 stayed where the potentials put them, and those tagged 2 moved as one body. The undoped stacks' and crystalline oxides' values were calculated beforehand in the DFT code, with the same PAW files. A threshold shift is the vacuum step of a blank, which is the same stack with a layer of HfO₂, less this stack's.", "check_against_measurements": "This method missed its check: for six elements, differences between mean shifts were 0.32 V off, where 0.25 was allowed and predicting no change gives 0.44. That supports a large change's direction, and not its size. The other quantities are unchecked. No measured shift was compared for Lu. No measured shift was compared for W.", "limits": "There is no silicon channel, gate metal or fixed charge, and the layer was put at the interface by hand. The potentials have no explicit long-range electrostatics. PET-MAD's energies favour large dipoles more than r²SCAN's do, so it probably exaggerates differences between layers. The slab's free faces can set its gap. The melt's height is fixed by an assumed volume for each oxide, which the added thickness mostly repeats.", "note": "This is one small glass. Its step scatters from glass to glass by 0.6 to 1.2 V, depending on the layer, so only the mean of many is a prediction. A state's shares are as the DFT code divides it among the atoms, and another division would give other shares.", "zero_of_the_shifts": "The blank only adds HfO₂ to HfO₂, which should shift nothing, yet its vacuum step lies 0.26 ± 0.05 V from that of the stack with no layer, for an unknown cause. So the zero of these shifts is unsure by about that much, and those from the blank were mostly more negative than the measured ones. This layer's mean shift is negative from the blank and positive from the stack with no layer, so the calculation doesn't show which way it moves a threshold.", "threshold_shift_of_all_cells_V": {"mean": -0.104, "standard_error": 0.07, "cells": 127, "mean_from_the_stack_with_no_layer": 0.164}, "r2SCAN": {"vacuum_step_hafnia_less_silica_eV": -1.793, "slab_gap_eV": 3.691, "highest_filled_state_shares": {"O": 0.93, "Si": 0.02, "Hf": 0.0, "Lu": 0.05, "W": 0.0}, "lowest_empty_state_shares": {"O": 0.42, "Si": 0.0, "Hf": 0.02, "Lu": 0.04, "W": 0.52}, "threshold_shift_V": 0.563, "largest_force_left_eV_per_angstrom": 0.054, "dopants": {"Lu": {"effective_coordination_number": 4.72, "oxygen_bond_angstrom": 2.171, "share_of_its_oxygens_on_Si": 0.44, "share_of_its_oxygens_on_Hf": 0.36}, "W": {"effective_coordination_number": 4.46, "oxygen_bond_angstrom": 1.826, "share_of_its_oxygens_on_Si": 0.11, "share_of_its_oxygens_on_Hf": 0.33}}, "Si_O_Si_bridges": 41, "oxygens_on_one_Si": 14, "O_O_bonds": 0}, "structure_from_the_learned_potentials": {"cell_angstrom": [10.5, 10.5, 30.0], "elements": "O Si O O Si Si O O O O O Si O Si O Si O O Si O O O O Si Si O Si O Si O Si O O O Si Si O O Si O O O Si O Si O Si Si Si O O O Si Si O O O Si O O O O O O O Si O O O O O O O O O Hf Hf O O O O O O O O Hf O O O O O O O Hf O O O O O O Hf Hf O O O O Hf O Hf Hf O O O Hf Hf O O O O Hf O O O Hf O Hf O O O Hf Hf Hf O Hf O Hf O Hf Hf Hf Hf O O Hf Lu Lu Lu O W O Lu O O O O O Lu O O O O O O O Lu O W", "tags": "10000011001001100010110110111100101010111001000100110000111000100000101021221112222212211222121221111221111112211112122111212222222222111122111111111111111111111111111", "positions_angstrom": [[8.645, 9.181, 9.896], [5.124, 1.172, 6.487], [5.323, 3.706, 8.825], [8.865, 1.651, 6.19], [7.66, 2.62, 6.709], [10.136, 1.412, 7.16], [6.471, 3.096, 15.398], [1.451, 9.414, 10.461], [8.237, 4.099, 6.457], [4.528, 6.225, 8.831], [0.001, 0.144, 12.983], [8.641, 9.618, 8.317], [7.549, 8.554, 5.466], [3.574, 1.076, 12.186], [2.926, 2.613, 12.127], [0.167, 6.698, 8.851], [8.772, 8.165, 7.615], [3.753, 8.69, 9.292], [2.769, 9.95, 9.727], [9.89, 0.076, 8.039], [9.552, 4.165, 10.382], [7.772, 2.085, 12.717], [0.75, 8.021, 8.055], [9.463, 6.557, 13.927], [1.301, 0.276, 13.888], [2.434, 0.303, 8.351], [7.283, 8.95, 10.89], [7.906, 8.47, 12.275], [2.124, 3.526, 11.079], [3.195, 4.247, 10.113], [5.025, 7.752, 8.876], [9.002, 6.321, 5.647], [6.345, 2.286, 10.587], [10.246, 2.674, 8.189], [7.668, 3.318, 16.402], [6.013, 2.256, 9.022], [10.249, 1.392, 20.727], [3.163, 4.462, 7.428], [10.044, 2.708, 9.829], [1.235, 4.739, 11.734], [6.908, 0.002, 11.091], [3.552, 1.296, 6.107], [1.809, 5.321, 7.126], [2.676, 7.797, 16.678], [9.44, 5.14, 6.675], [1.423, 5.681, 8.679], [2.34, 0.419, 6.741], [10.248, 5.269, 11.351], [8.935, 7.883, 6.006], [7.305, 10.165, 7.592], [1.54, 4.844, 16.726], [2.609, 0.02, 12.95], [4.047, 4.688, 8.82], [1.264, 8.144, 6.506], [5.156, 1.198, 8.125], [0.493, 4.634, 6.405], [6.213, 8.073, 10.012], [7.602, 1.468, 11.278], [9.008, 1.579, 10.406], [9.471, 5.82, 8.153], [0.996, 1.225, 6.335], [10.416, 8.448, 5.602], [8.022, 6.867, 14.536], [2.024, 6.709, 6.259], [6.22, 2.295, 5.997], [6.49, 9.203, 6.544], [7.465, 2.416, 8.313], [5.609, 8.139, 7.4], [10.332, 6.729, 10.469], [2.268, 9.375, 6.219], [1.062, 2.519, 10.363], [5.518, 10.246, 5.81], [4.308, 4.927, 24.485], [3.046, 2.514, 17.11], [6.793, 10.176, 22.717], [8.268, 3.176, 24.104], [6.663, 4.744, 19.294], [7.733, 1.869, 17.292], [7.949, 0.025, 19.109], [1.543, 3.173, 22.718], [4.31, 8.425, 24.481], [6.79, 3.177, 22.721], [9.515, 3.184, 22.517], [4.311, 1.426, 24.482], [8.272, 5.248, 20.282], [5.678, 4.927, 23.011], [4.268, 10.178, 22.524], [5.205, 3.177, 18.802], [0.526, 1.243, 16.992], [1.543, 6.673, 22.72], [1.868, 1.421, 24.532], [9.563, 1.428, 24.47], [2.877, 1.276, 20.511], [0.429, 4.923, 23.003], [6.533, 8.692, 17.035], [7.122, 8.427, 24.532], [1.867, 4.92, 24.533], [10.413, 6.613, 18.435], [5.965, 6.707, 19.073], [5.499, 1.356, 20.829], [9.596, 3.314, 20.324], [0.432, 8.422, 23.001], [4.264, 6.678, 22.526], [0.249, 4.937, 20.937], [8.354, 8.204, 20.107], [5.258, 10.234, 18.759], [9.604, 9.963, 20.328], [4.439, 5.271, 16.244], [3.997, 10.206, 20.425], [0.433, 1.422, 23.0], [7.123, 1.425, 24.531], [0.326, 8.386, 20.848], [3.023, 8.493, 20.127], [6.727, 8.646, 19.012], [3.925, 2.952, 20.485], [1.868, 8.424, 24.532], [2.598, 10.197, 17.821], [6.792, 6.676, 22.722], [1.545, 10.173, 22.715], [10.142, 4.959, 17.03], [8.786, 9.865, 15.73], [10.087, 3.634, 18.5], [9.561, 4.928, 24.477], [6.495, 1.526, 18.987], [9.563, 8.424, 24.472], [8.269, 6.674, 24.105], [4.263, 3.181, 22.526], [9.516, 6.677, 22.516], [7.121, 4.926, 24.535], [3.013, 3.172, 24.11], [8.269, 10.174, 24.102], [5.68, 1.425, 23.01], [9.519, 10.176, 22.516], [3.015, 10.172, 24.108], [10.354, 9.65, 18.503], [3.096, 4.533, 17.753], [1.695, 1.636, 14.749], [9.302, 0.389, 17.224], [3.015, 6.672, 24.11], [5.681, 8.426, 23.01], [4.324, 6.827, 20.348], [5.511, 8.543, 20.821], [5.174, 4.903, 20.839], [9.73, 6.629, 20.333], [7.32, 8.713, 14.812], [1.459, 7.61, 14.961], [10.263, 9.084, 11.649], [9.13, 3.675, 15.843], [4.56, 6.14, 14.684], [9.383, 5.484, 12.689], [6.047, 2.941, 13.43], [2.569, 3.878, 19.539], [3.212, 6.278, 18.836], [4.932, 1.293, 12.979], [7.628, 2.859, 19.914], [10.458, 7.732, 13.317], [1.613, 8.206, 18.486], [7.418, 4.555, 17.476], [2.955, 6.391, 14.0], [3.658, 0.476, 10.662], [5.207, 7.832, 14.887], [5.393, 5.115, 13.519], [3.903, 0.338, 15.711], [10.35, 6.208, 15.277], [4.332, 9.147, 16.765], [1.382, 9.718, 15.144], [2.337, 1.031, 16.446]]}, "structure_after_r2SCAN": {"cell_angstrom": [10.5, 10.5, 30.0], "elements": "O Si O O Si Si O O O O O Si O Si O Si O O Si O O O O Si Si O Si O Si O Si O O O Si Si O O Si O O O Si O Si O Si Si Si O O O Si Si O O O Si O O O O O O O Si O O O O O O O O O Hf Hf O O O O O O O O Hf O O O O O O O Hf O O O O O O Hf Hf O O O O Hf O Hf Hf O O O Hf Hf O O O O Hf O O O Hf O Hf O O O Hf Hf Hf O Hf O Hf O Hf Hf Hf Hf O O Hf Lu Lu Lu O W O Lu O O O O O Lu O O O O O O O Lu O W", "tags": "10000011001001100010110110111100101010111001000100110000111000100000101021221112222212211222121221111221111112211112122111212222222222111122111111111111111111111111111", "positions_angstrom": [[8.656, 9.131, 9.89], [5.124, 1.172, 6.487], [5.323, 3.706, 8.825], [8.865, 1.651, 6.19], [7.66, 2.62, 6.709], [10.136, 1.412, 7.16], [6.515, 2.982, 15.214], [1.463, 9.404, 10.44], [8.237, 4.099, 6.457], [4.528, 6.225, 8.831], [0.026, 0.121, 12.93], [8.641, 9.618, 8.317], [7.549, 8.554, 5.466], [3.6, 1.034, 12.134], [2.982, 2.588, 12.118], [0.167, 6.698, 8.851], [8.772, 8.165, 7.615], [3.753, 8.69, 9.292], [2.778, 9.946, 9.707], [9.89, 0.076, 8.039], [9.567, 4.127, 10.347], [7.809, 1.88, 12.692], [0.75, 8.021, 8.055], [9.484, 6.451, 13.866], [1.341, 0.218, 13.814], [2.434, 0.303, 8.351], [7.252, 8.957, 10.837], [7.81, 8.571, 12.281], [2.15, 3.495, 11.077], [3.205, 4.234, 10.112], [5.025, 7.752, 8.876], [9.002, 6.321, 5.647], [6.398, 2.343, 10.594], [10.246, 2.674, 8.189], [7.739, 3.136, 16.199], [6.013, 2.256, 9.022], [10.31, 1.142, 20.522], [3.163, 4.462, 7.428], [10.08, 2.676, 9.819], [1.248, 4.705, 11.716], [6.864, 0.015, 10.847], [3.552, 1.296, 6.107], [1.809, 5.321, 7.126], [2.747, 7.598, 16.475], [9.44, 5.14, 6.675], [1.423, 5.681, 8.679], [2.34, 0.419, 6.741], [10.267, 5.225, 11.312], [8.935, 7.883, 6.006], [7.305, 10.165, 7.592], [1.642, 4.568, 16.521], [2.627, -0.036, 12.854], [4.047, 4.688, 8.82], [1.264, 8.144, 6.506], [5.156, 1.198, 8.125], [0.493, 4.634, 6.405], [6.207, 8.027, 10.01], [7.63, 1.415, 11.202], [9.046, 1.532, 10.363], [9.471, 5.82, 8.153], [0.996, 1.225, 6.335], [10.416, 8.448, 5.602], [8.043, 6.758, 14.458], [2.024, 6.709, 6.259], [6.22, 2.295, 5.997], [6.49, 9.203, 6.544], [7.465, 2.416, 8.313], [5.609, 8.139, 7.4], [10.334, 6.704, 10.468], [2.268, 9.375, 6.219], [1.093, 2.482, 10.362], [5.518, 10.246, 5.81], [4.357, 4.678, 24.274], [3.137, 2.292, 17.056], [6.842, 9.926, 22.506], [8.316, 2.927, 23.893], [6.744, 4.518, 19.097], [7.785, 1.675, 17.073], [8.024, -0.187, 18.914], [1.592, 2.923, 22.508], [4.359, 8.175, 24.271], [6.839, 2.928, 22.511], [9.564, 2.935, 22.306], [4.36, 1.176, 24.271], [8.348, 5.003, 20.096], [5.727, 4.678, 22.801], [4.317, 9.929, 22.314], [5.293, 2.965, 18.59], [0.603, 1.041, 16.893], [1.592, 6.423, 22.51], [1.917, 1.171, 24.321], [9.612, 1.179, 24.26], [2.953, 1.064, 20.306], [0.478, 4.674, 22.793], [6.61, 8.507, 16.852], [7.171, 8.178, 24.322], [1.916, 4.671, 24.323], [10.498, 6.36, 18.238], [6.035, 6.475, 18.872], [5.569, 1.11, 20.619], [9.666, 3.072, 20.113], [0.481, 8.173, 22.79], [4.313, 6.429, 22.315], [0.322, 4.692, 20.731], [8.425, 7.959, 19.888], [5.33, 10.005, 18.555], [9.671, 9.712, 20.11], [4.512, 5.142, 16.034], [4.055, 9.984, 20.208], [0.482, 1.173, 22.79], [7.172, 1.176, 24.321], [0.39, 8.132, 20.64], [3.09, 8.257, 19.973], [6.798, 8.417, 18.812], [4.002, 2.733, 20.266], [1.917, 8.175, 24.321], [2.672, 9.966, 17.704], [6.841, 6.426, 22.511], [1.594, 9.924, 22.504], [10.252, 4.729, 16.835], [8.884, 9.693, 15.554], [10.143, 3.386, 18.292], [9.61, 4.679, 24.267], [6.563, 1.306, 18.775], [9.612, 8.175, 24.262], [8.318, 6.425, 23.894], [4.312, 2.932, 22.316], [9.564, 6.428, 22.305], [7.17, 4.676, 24.324], [3.062, 2.922, 23.9], [8.318, 9.925, 23.891], [5.729, 1.176, 22.799], [9.567, 9.927, 22.305], [3.064, 9.923, 23.897], [10.416, 9.397, 18.299], [3.211, 4.343, 17.542], [1.775, 1.544, 14.691], [9.368, 0.192, 17.059], [3.064, 6.423, 23.9], [5.73, 8.177, 22.799], [4.394, 6.592, 20.14], [5.575, 8.312, 20.612], [5.255, 4.668, 20.642], [9.799, 6.376, 20.124], [7.36, 8.637, 14.599], [1.529, 7.503, 14.777], [10.271, 9.066, 11.598], [9.201, 3.489, 15.63], [4.607, 6.043, 14.49], [9.374, 5.384, 12.636], [6.071, 2.874, 13.235], [2.683, 3.732, 19.362], [3.271, 6.099, 18.624], [4.976, 1.176, 12.904], [7.695, 2.622, 19.711], [10.416, 7.661, 13.232], [1.693, 7.965, 18.317], [7.51, 4.355, 17.295], [2.997, 6.262, 13.797], [3.676, 0.49, 10.6], [5.238, 7.737, 14.7], [5.481, 5.068, 13.316], [3.959, 0.157, 15.577], [10.422, 6.083, 15.164], [4.41, 8.957, 16.596], [1.439, 9.615, 15.028], [2.404, 0.838, 16.357]]}, "run_times": ["melt and quench of 2 cells with the learned potential PET-MAD, 64 runs (167 atoms): 3,317 to 6,830 s each on 4 vCPUs (AMD EPYC).", "r²SCAN relaxation, 128 runs (167 atoms): 148 to 882 s each on 16 vCPUs (AMD EPYC, Intel Xeon).", "HSE06 single point, 4 runs (167 atoms): 535 to 853 s each on 16 vCPUs (AMD EPYC, Intel Xeon)."]}